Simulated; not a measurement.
{"formula": "Ti3CoZn", "space_group": "P2_1/m", "property": "magnetic ground state among collinear orders", "method": {"name": "r²SCAN", "program": "dft", "known_error": "On metals of V to Ni other than oxides and halides in our tests, it told rightly whether a magnet has a net moment or is an antiferromagnet in 82 of 96, made strong magnets' net moments 14% too large on average, and gave moments to 13 of 22 that have no magnetic order. Its competing phases and elements may have used any of our builds. Put on one zero, their energies agreed within 0.13 meV per atom in nine of ten, but about one magnetic run in fifty ended in another state."}, "notes": ["The moments are spins alone, and a site's is that within a sphere whose radius is about 0.4 of its atom's shortest bond.", "A label such as Ti2 counts that element's sites, in the structure's order.", "r²SCAN puts the magnetic metals Cr, Fe and Co too low in energy beside many of their compounds, so one that has been made can seem unstable, most of all where that element is among its competing phases.", "Plain r²SCAN's moments in the antiferromagnetic metals that we tested were about right where the measured ones are large, but 1 to 2 μB too high where those are about 2 μB or less. Plain r²SCAN also gives moments, small or large, to many metals that have no magnetic order."], "caution": "Some of these results are doubtful; see the notes after them.", "values": {"magnetic_order": "antiferromagnetic", "kind_of_order_is_decided_in_this_method": true, "net_moment_μB_per_formula_unit": 0.0, "site_moments_μB": {"Ti2": [0.08, -0.08], "Co": [0.64, -0.64]}, "list_of_orders": [{"order": "the ground state's order (spins opposed in all of the Co–Co pairs at 3.82 Å, none at 5.15 Å and all at 6.27 Å)", "energy_meV_per_magnetic_atom": -6.2}, {"order": "spins opposed in all of the Co–Co pairs at 3.82 Å, all at 5.15 Å and none at 6.27 Å", "energy_meV_per_magnetic_atom": -4.8}, {"order": "spins opposed in all of the Co–Co pairs at 3.82 Å, none at 5.15 Å and none at 6.27 Å", "energy_meV_per_magnetic_atom": -3.2}, {"order": "spins opposed in none of the Co–Co pairs at 3.82 Å, all at 5.15 Å and none at 6.27 Å", "energy_meV_per_magnetic_atom": -1.3}, {"order": "parallel spins", "energy_meV_per_magnetic_atom": 0}]}, "structure": {"cell": {"a": 6.526, "b": 3.005, "c": 7.949, "beta": 101.27}, "sites": [["Ti", "2e", 0.1349, 0.25, 0.1323], ["Ti", "2e", 0.6709, 0.25, 0.0894], ["Ti", "2e", 0.8002, 0.25, 0.4953], ["Co", "2e", 0.1081, 0.25, 0.7202], ["Zn", "2e", 0.5239, 0.25, 0.7085]], "relaxed_in": "r²SCAN", "starting_structure": "a calculated one from the Alexandria database"}, "ground_state": {"method": "r²SCAN", "program": "dft", "energy_above_hull_meV_per_atom": 134}, "notes_on_the_results": {"notes": ["By their coarse meshes of k-points, the list's energies can be several meV off.", "Spins are parallel out to 3.01 Å, and opposed in all of the Co–Co pairs at 3.82 Å and in none at 5.15 Å. The spins form (101) layers 1.6 to 3.0 Å apart, two up and two down.", "This is the lowest state found from 12 collinear starts. The list's distances and energies, per Co, are from rougher runs with fewer k-points, on the structure relaxed from parallel spins. With the full k-points, and relaxed only where that promised a gain, this state lies 6.1 meV per Co below parallel spins. Relaxing this order promised next to no gain, so its structure is the one to which the parallel start relaxed. The list leaves out further states, from −0.8 up."]}}